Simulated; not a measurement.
{"material": "amorphous Ge₃₈Se₃₄S₂₈", "nominal_atomic_percent": {"Ge": 38.0, "S": 28.0, "Se": 34.0}, "how_its_cells_were_made": "A learned potential (a NEP) cooled 6 melts of about 100 atoms (starting temperature 1200 K) at 0.7 K/ps, under 0.3 GPa, and another, PET-MAD, annealed them. VASP, in r²SCAN+rVV10 without spin, then relaxed each glass's atoms and volume at 0 K. The melts were cooled under a load, which was chosen to bring six trial glasses near their measured densities. So fast a quench leaves more disorder than a real glass has, and the composition may really crystallise or unmix.", "cell": "Number 5 of 6. One cell's values scatter about the glass's.", "atoms_in_the_cell": {"Ge": 38, "S": 28, "Se": 34}, "structure": {"method": "A learned potential's quench, last relaxed in r²SCAN+rVV10 by our DFT code.", "cubic_cell_side_angstrom": 14.222, "positions_angstrom": {"Ge": [[4.72, 11.32, 1.16], [5.24, 13.15, 4.83], [6.62, 3.15, 0.64], [1.71, 7.0, 0.72], [7.48, 6.39, 3.63], [6.52, 6.53, 0.23], [11.43, 5.11, 9.71], [1.98, 0.31, 5.53], [2.01, 10.28, 9.39], [0.71, 5.25, 5.3], [9.97, 3.26, 11.51], [12.65, 3.48, 6.55], [7.36, 11.25, 13.27], [9.93, 11.23, 11.09], [4.93, 9.84, 7.4], [11.06, 11.26, 3.4], [11.79, 3.19, 13.37], [3.57, 1.39, 10.86], [8.57, 0.95, 11.1], [10.32, 8.56, 2.25], [5.75, 0.09, 13.32], [6.4, 4.6, 6.45], [5.54, 13.25, 9.67], [12.89, 10.15, 10.01], [8.09, 2.16, 6.02], [1.55, 7.57, 7.52], [13.99, 0.54, 13.31], [3.26, 10.37, 4.87], [10.16, 5.12, 1.64], [13.34, 7.32, 8.37], [9.85, 13.92, 5.62], [3.1, 4.39, 12.86], [2.95, 3.53, 6.78], [7.5, 11.46, 9.27], [0.42, 12.94, 10.93], [1.85, 9.84, 1.93], [1.13, 3.63, 0.02], [13.34, 13.75, 5.25]], "S": [[1.2, 9.91, 7.4], [3.29, 13.96, 3.85], [2.56, 11.67, 0.86], [13.83, 3.98, 12.68], [0.22, 1.44, 4.71], [0.73, 7.42, 5.3], [1.01, 5.12, 1.7], [11.74, 13.7, 6.76], [1.27, 10.62, 3.98], [9.52, 5.41, 10.78], [0.78, 12.87, 6.43], [11.99, 9.17, 8.26], [7.62, 1.32, 13.32], [13.05, 12.32, 9.52], [5.64, 12.54, 11.98], [11.84, 0.92, 13.39], [3.9, 11.79, 6.55], [8.26, 3.85, 7.46], [11.57, 9.88, 11.77], [13.05, 4.5, 4.48], [2.37, 12.38, 10.04], [11.14, 7.0, 0.91], [6.87, 6.68, 5.76], [3.88, 1.23, 13.21], [11.59, 2.91, 9.87], [2.98, 3.67, 10.78], [9.75, 11.75, 8.93], [0.61, 9.31, 10.84]], "Se": [[7.89, 9.86, 11.19], [12.73, 12.92, 3.11], [2.68, 4.1, 4.51], [3.33, 8.0, 2.18], [10.48, 10.67, 1.16], [11.63, 3.34, 1.54], [11.6, 9.07, 4.2], [4.23, 9.41, 9.61], [5.54, 4.54, 13.06], [9.51, 5.22, 3.9], [8.17, 0.13, 7.23], [0.82, 4.38, 7.61], [2.43, 6.7, 12.72], [7.23, 10.01, 7.34], [7.95, 8.46, 2.57], [9.83, 1.77, 4.45], [4.6, 4.75, 7.99], [0.91, 1.49, 0.97], [8.47, 4.77, 14.18], [5.46, 9.64, 14.01], [6.3, 1.32, 9.91], [6.14, 2.87, 4.84], [5.23, 10.84, 3.52], [13.17, 6.41, 10.6], [9.1, 12.0, 4.51], [6.0, 13.32, 1.25], [0.09, 8.76, 0.81], [5.72, 5.46, 2.38], [0.59, 1.08, 11.12], [14.13, 12.41, 13.18], [9.58, 13.0, 12.5], [3.23, 1.25, 7.33], [11.61, 5.75, 7.39], [4.03, 8.34, 5.78]]}}, "density": {"method": "The volume that VASP's r²SCAN+rVV10 gave after the learned potential's quench.", "known_error": "It was about 4% under the measured density in 32 chalcogenide glasses and films.", "g_per_cm3": 3.66}, "thermal_conductivity": {"method": "Calculated by the harmonic theory of Allen and Feldman, in r²SCAN+rVV10 without spin, by our plane-wave PAW DFT code. That relaxed the cell's atoms again at its volume, to 0.003 eV/Å, and found its force constants by perturbation theory, at 300 eV and Γ. They were interpolated to 4×4×4 wavevectors, with the long-ranged forces of the Born charges. A mode's diffusivity sums its couplings to the others by the heat flux, and we gave that sum's delta function a Gaussian's standard deviation of 0.51 meV, which is four spacings of the lower half of the modes. The modes have Bose–Einstein statistics, and the structure is frozen at every temperature. Anharmonicity, the long free paths of sound waves, any electrons' heat and a film's interfaces are left out.", "known_error": "It usually reads low, and it failed its check on changes. For about 35 chalcogenide glasses and films at room temperature, it gave a median of about 0.75 of the measured value, and 0.6 to 1.15 for eight in ten. Most bulk selenides read about 0.7, as did Ge₂Sb₂Te₅, the best-measured film, while one laboratory's films and two Te-rich glasses mostly read high. It followed the changes among bulk Ge–Ga–Se glasses, but among like tellurides it did worse than assuming none. Other temperatures are unchecked, and many such glasses soften or crystallise below 600 K.", "at_300_k_w_per_m_k": 0.171, "along_x_y_and_z_at_300_k_w_per_m_k": [0.182, 0.212, 0.118], "by_temperature_w_per_m_k": {"100 K": 0.146, "150 K": 0.159, "200 K": 0.165, "250 K": 0.169, "300 K": 0.171, "400 K": 0.173, "500 K": 0.174, "600 K": 0.174}}, "dielectric_response": {"method": "Perturbation theory in r²SCAN+rVV10 by our DFT code, on one shifted k-point, with the ions' part from the harmonic modes at Γ. One soft mode can dominate that part in a cell.", "known_error": "These weren't checked against measurements, and defect levels in a quenched cell's gap can inflate them. In 99 chalcogenide cells the electronic constant was a median 6% above that of a method in VASP, and the static one 9%.", "electronic_dielectric_constant": 6.29, "static_dielectric_constant": 10.6, "mean_born_charges_e": {"Ge": 2.35, "S": -1.56, "Se": -1.34}}, "run_times": ["r²SCAN+rVV10 relaxation, perturbation theory with a field and Allen–Feldman sums in our DFT code (100 atoms): 853 s on 16 vCPUs (AMD EPYC)."]}